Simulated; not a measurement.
{"material": "amorphous SiO₂/largely crystalline HfO₂ with an oxide layer of 75% Nb and 25% Ba", "family": "dipole layers between amorphous silica and largely crystalline hafnia", "design": {"dopant": "Nb", "codopant": "Ba", "share": 25}, "added_cations_1e14_per_cm2": {"Ba": 1.81, "Nb": 5.44}, "method": "Learned potentials made this structure. NEP89 quenched the two films, and PET-MAD relaxed them, and then, with every mass set to 25 u, melted the middle of the stack at 5000 K, held it at 3200 K for 4.5 ps, cooled it to 1400 K in 9 ps and then to 100 K, and relaxed it. r²SCAN at 500 eV (PAW, Γ point, dipole correction) then relaxed it for up to 12 steps, towards 0.12 eV/Å. Atoms tagged 0 stayed where the potentials put them, and those tagged 2 moved as one body. The undoped stacks' and crystalline oxides' values were calculated beforehand in the DFT code, with the same PAW files. A threshold shift is the vacuum step of a blank, which is the same stack with a layer of HfO₂, less this stack's.", "check_against_measurements": "This method missed its check: for six elements, differences between mean shifts were 0.32 V off, where 0.25 was allowed and predicting no change gives 0.44. That supports a large change's direction, and not its size. The other quantities are unchecked. No measured shift was compared for Ba. No measured shift was compared for Nb.", "limits": "There is no silicon channel, gate metal or fixed charge, and the layer was put at the interface by hand. The potentials have no explicit long-range electrostatics. PET-MAD's energies favour large dipoles more than r²SCAN's do, so it probably exaggerates differences between layers. The slab's free faces can set its gap. The melt's height is fixed by an assumed volume for each oxide, which the added thickness mostly repeats.", "note": "This is one small glass. Its step scatters from glass to glass by 0.6 to 1.2 V, depending on the layer, so only the mean of many is a prediction. A state's shares are as the DFT code divides it among the atoms, and another division would give other shares.", "zero_of_the_shifts": "The blank only adds HfO₂ to HfO₂, which should shift nothing, yet its vacuum step lies 0.26 ± 0.05 V from that of the stack with no layer, for an unknown cause. So the zero of these shifts is unsure by about that much, and those from the blank were mostly more negative than the measured ones.", "threshold_shift_of_all_cells_V": {"mean": -0.672, "standard_error": 0.066, "cells": 127, "mean_from_the_stack_with_no_layer": -0.406}, "r2SCAN": {"vacuum_step_hafnia_less_silica_eV": -0.781, "slab_gap_eV": 3.512, "highest_filled_state_shares": {"O": 0.95, "Si": 0.0, "Hf": 0.05, "Nb": 0.0, "Ba": 0.0}, "lowest_empty_state_shares": {"O": 0.33, "Si": 0.01, "Hf": 0.01, "Nb": 0.66, "Ba": 0.0}, "threshold_shift_V": -0.226, "largest_force_left_eV_per_angstrom": 0.103, "dopants": {"Ba": {"effective_coordination_number": 4.73, "oxygen_bond_angstrom": 2.654, "share_of_its_oxygens_on_Si": 0.36, "share_of_its_oxygens_on_Hf": 0.45}, "Nb": {"effective_coordination_number": 4.21, "oxygen_bond_angstrom": 1.887, "share_of_its_oxygens_on_Si": 0.36, "share_of_its_oxygens_on_Hf": 0.23}}, "Si_O_Si_bridges": 43, "oxygens_on_one_Si": 10, "O_O_bonds": 0}, "structure_from_the_learned_potentials": {"cell_angstrom": [10.5, 10.5, 30.0], "elements": "O Si O Si O O O O O O Si O Si O O O O Si O Si O O O Si O O Si O O O O Si Si Si O O Si O Si O O O O O O O Si Si Si O Si O Si Si O Si O O O O Si O Si Si O O O O O O Si O O Hf O O Hf Hf Hf Hf O Hf O O Hf O Hf Hf Hf Hf O Hf O O O Hf O O Hf Hf O O O O O O O O O O O Hf Hf O O O O O Hf O Hf Hf O Hf Hf O O O Hf O O O O O O O Hf O O O O O O O O O O Nb O O O Nb Nb O Nb O O O Nb Nb Ba O O Ba O O O O O", "tags": "0111001110100100101001000110011000001110001100011101000001111011111110112112122221121222211112211221122221221212112122212112111222211211111212111111111111111111111111111", "positions_angstrom": [[3.092, 1.121, 7.768], [10.06, 8.825, 11.47], [5.431, 5.872, 9.805], [5.45, 9.673, 17.117], [2.183, 6.984, 5.977], [3.866, 6.94, 8.017], [1.454, 2.019, 9.937], [9.995, 8.244, 9.965], [6.072, 10.211, 11.738], [9.058, 6.115, 8.686], [2.382, 9.845, 11.056], [5.565, 9.463, 7.61], [1.804, 0.98, 8.733], [0.284, 5.821, 10.607], [3.583, 2.873, 5.954], [0.832, 9.074, 6.615], [3.19, 5.15, 17.936], [8.568, 6.41, 7.176], [2.137, 10.041, 9.474], [7.041, 9.083, 8.171], [3.903, 4.361, 8.251], [10.203, 7.548, 12.497], [1.005, 6.893, 8.288], [4.42, 4.039, 6.737], [9.868, 6.897, 6.286], [3.484, 8.796, 11.579], [7.404, 10.2, 10.86], [9.535, 0.22, 5.607], [8.294, 2.97, 8.236], [0.938, 1.954, 12.718], [2.983, 0.779, 11.632], [8.001, 0.454, 6.14], [0.483, 0.132, 6.342], [3.167, 1.306, 6.163], [6.786, 10.088, 5.402], [8.024, 4.979, 6.553], [3.04, 5.019, 11.751], [6.315, 3.471, 10.209], [8.348, 4.248, 12.443], [7.524, 7.674, 7.417], [7.779, 2.079, 5.961], [0.487, 0.898, 7.789], [7.173, 9.024, 9.759], [9.76, 4.963, 12.814], [7.997, 10.326, 7.669], [5.934, 3.531, 6.943], [3.774, 6.914, 6.373], [7.767, 2.736, 9.87], [1.985, 2.069, 11.482], [0.897, 9.68, 11.708], [7.532, 3.424, 6.885], [4.65, 4.968, 12.082], [3.947, 5.738, 9.124], [5.308, 9.598, 6.012], [4.627, 8.132, 5.661], [0.841, 7.464, 6.764], [4.285, 0.281, 5.595], [7.668, 1.129, 10.14], [8.708, 9.69, 11.781], [0.932, 0.874, 15.224], [1.387, 2.148, 14.282], [4.343, 5.45, 5.909], [10.344, 6.763, 9.392], [5.921, 4.885, 10.991], [8.688, 3.276, 11.133], [1.841, 5.7, 12.72], [2.718, 3.467, 11.625], [2.88, 5.768, 10.32], [7.863, 10.109, 19.028], [1.712, 0.873, 5.53], [0.275, 6.033, 12.202], [5.62, 8.427, 13.796], [3.817, 3.073, 22.591], [6.823, 8.206, 19.204], [6.677, 8.608, 17.115], [9.018, 8.319, 24.546], [1.4, 8.514, 19.093], [10.314, 3.068, 24.174], [2.403, 8.321, 23.073], [5.066, 3.069, 24.176], [6.538, 10.069, 22.784], [6.632, 1.308, 19.308], [0.145, 10.25, 18.893], [9.067, 6.568, 22.588], [9.289, 10.084, 20.479], [9.017, 1.321, 24.546], [10.314, 6.568, 24.174], [10.316, 10.068, 24.175], [7.652, 1.318, 23.07], [1.396, 4.609, 19.065], [2.663, 10.21, 19.049], [4.118, 3.121, 20.436], [3.281, 0.942, 16.601], [9.066, 10.067, 22.589], [3.769, 8.321, 24.549], [6.76, 4.762, 19.12], [10.302, 6.551, 15.081], [3.768, 4.825, 24.55], [2.402, 4.822, 23.074], [4.079, 6.61, 20.395], [5.53, 6.496, 18.679], [0.959, 4.819, 24.596], [3.768, 1.322, 24.548], [9.018, 4.82, 24.547], [1.289, 6.57, 22.785], [8.013, 2.864, 18.892], [9.068, 3.069, 22.588], [6.211, 8.318, 24.594], [7.865, 1.341, 20.944], [6.54, 3.068, 22.785], [10.432, 1.322, 20.9], [5.066, 10.068, 24.175], [1.408, 1.292, 19.502], [8.096, 6.575, 19.023], [6.21, 1.318, 24.597], [5.294, 5.928, 15.997], [1.289, 3.069, 22.787], [1.289, 10.071, 22.786], [7.653, 4.818, 23.07], [5.172, 1.262, 20.67], [2.401, 1.32, 23.074], [9.517, 6.581, 20.464], [0.661, 6.59, 19.091], [7.652, 8.319, 23.071], [4.032, 9.992, 20.49], [2.695, 4.938, 20.774], [0.176, 2.859, 18.855], [3.817, 10.07, 22.59], [5.065, 6.568, 24.174], [6.538, 6.568, 22.784], [3.818, 6.572, 22.59], [7.901, 4.699, 20.839], [5.475, 3.302, 15.403], [0.96, 8.319, 24.598], [7.983, 8.324, 20.927], [2.705, 1.281, 21.039], [9.294, 3.024, 20.486], [5.242, 4.879, 20.58], [10.445, 4.72, 20.585], [0.96, 1.318, 24.598], [2.663, 8.337, 20.943], [6.21, 4.818, 24.596], [5.286, 8.283, 20.611], [2.608, 6.44, 15.668], [5.89, 0.622, 16.495], [10.462, 8.405, 20.617], [4.121, 8.893, 16.568], [1.038, 5.383, 15.465], [1.343, 8.809, 16.921], [7.552, 4.61, 16.939], [2.988, 9.596, 14.21], [4.588, 1.744, 15.324], [3.907, 6.581, 17.087], [2.985, 2.383, 14.409], [6.77, 4.888, 15.299], [5.165, 0.786, 13.888], [5.344, 10.044, 18.745], [7.245, 5.305, 11.812], [2.338, 9.968, 15.897], [4.682, 9.608, 12.951], [9.375, 2.626, 16.631], [3.234, 7.539, 18.705], [5.536, 3.051, 18.886], [8.263, 8.438, 14.923], [0.574, 4.8, 17.131], [2.661, 2.902, 19.083], [7.741, 3.674, 13.849], [7.541, 6.266, 14.481], [0.678, 3.526, 14.794]]}, "structure_after_r2SCAN": {"cell_angstrom": [10.5, 10.5, 30.0], "elements": "O Si O Si O O O O O O Si O Si O O O O Si O Si O O O Si O O Si O O O O Si Si Si O O Si O Si O O O O O O O Si Si Si O Si O Si Si O Si O O O O Si O Si Si O O O O O O Si O O Hf O O Hf Hf Hf Hf O Hf O O Hf O Hf Hf Hf Hf O Hf O O O Hf O O Hf Hf O O O O O O O O O O O Hf Hf O O O O O Hf O Hf Hf O Hf Hf O O O Hf O O O O O O O Hf O O O O O O O O O O Nb O O O Nb Nb O Nb O O O Nb Nb Ba O O Ba O O O O O", "tags": "0111001110100100101001000110011000001110001100011101000001111011111110112112122221121222211112211221122221221212112122212112111222211211111212111111111111111111111111111", "positions_angstrom": [[3.092, 1.121, 7.768], [10.134, 8.848, 11.434], [5.442, 5.847, 9.786], [5.712, 9.824, 16.995], [2.183, 6.984, 5.977], [3.866, 6.94, 8.017], [1.439, 2.024, 9.921], [10.036, 8.264, 9.937], [6.151, 10.244, 11.663], [9.058, 6.115, 8.686], [2.468, 9.872, 11.042], [5.565, 9.463, 7.61], [1.804, 0.98, 8.733], [0.308, 5.843, 10.612], [3.583, 2.873, 5.954], [0.832, 9.074, 6.615], [3.485, 5.261, 17.776], [8.568, 6.41, 7.176], [2.159, 10.044, 9.463], [7.041, 9.083, 8.171], [3.903, 4.361, 8.251], [10.227, 7.574, 12.464], [1.005, 6.893, 8.288], [4.42, 4.039, 6.737], [9.868, 6.897, 6.286], [3.595, 8.861, 11.567], [7.488, 10.213, 10.818], [9.535, 0.22, 5.607], [8.294, 2.97, 8.236], [0.984, 1.954, 12.707], [3.031, 0.833, 11.575], [8.001, 0.454, 6.14], [0.483, 0.132, 6.342], [3.167, 1.306, 6.163], [6.786, 10.088, 5.402], [8.024, 4.979, 6.553], [3.064, 5.045, 11.74], [6.339, 3.448, 10.211], [8.388, 4.257, 12.403], [7.524, 7.674, 7.417], [7.779, 2.079, 5.961], [0.487, 0.898, 7.789], [7.236, 9.014, 9.747], [9.799, 4.965, 12.785], [7.997, 10.326, 7.669], [5.934, 3.531, 6.943], [3.774, 6.914, 6.373], [7.8, 2.74, 9.859], [2.0, 2.095, 11.451], [0.986, 9.667, 11.704], [7.532, 3.424, 6.885], [4.671, 4.957, 12.063], [3.947, 5.738, 9.124], [5.308, 9.598, 6.012], [4.627, 8.132, 5.661], [0.841, 7.464, 6.764], [4.285, 0.281, 5.595], [7.754, 1.136, 10.105], [8.794, 9.728, 11.74], [1.109, 0.967, 15.237], [1.535, 2.201, 14.237], [4.343, 5.45, 5.909], [10.348, 6.764, 9.391], [5.941, 4.867, 10.974], [8.736, 3.299, 11.091], [1.882, 5.738, 12.723], [2.694, 3.513, 11.567], [2.896, 5.817, 10.324], [8.168, 10.238, 18.916], [1.712, 0.873, 5.53], [0.302, 6.057, 12.212], [5.792, 8.585, 13.823], [4.171, 3.208, 22.479], [7.138, 8.324, 19.08], [6.934, 8.752, 16.997], [9.372, 8.454, 24.433], [1.707, 8.624, 19.034], [10.669, 3.203, 24.062], [2.757, 8.456, 22.961], [5.421, 3.204, 24.063], [6.892, 10.204, 22.671], [6.956, 1.444, 19.238], [0.457, 10.367, 18.798], [9.421, 6.703, 22.476], [9.613, 10.21, 20.367], [9.371, 1.456, 24.433], [10.668, 6.703, 24.061], [10.67, 10.202, 24.062], [8.006, 1.454, 22.958], [1.706, 4.738, 18.938], [2.977, 10.324, 18.93], [4.44, 3.255, 20.328], [3.5, 1.114, 16.537], [9.421, 10.202, 22.476], [4.123, 8.456, 24.437], [7.073, 4.891, 19.023], [10.561, 6.63, 14.922], [4.122, 4.96, 24.437], [2.756, 4.957, 22.962], [4.416, 6.739, 20.297], [5.838, 6.621, 18.57], [1.313, 4.954, 24.484], [4.122, 1.457, 24.436], [9.372, 4.955, 24.434], [1.644, 6.706, 22.672], [8.325, 3.007, 18.811], [9.422, 3.204, 22.475], [6.565, 8.453, 24.481], [8.218, 1.465, 20.837], [6.894, 3.203, 22.673], [10.778, 1.455, 20.786], [5.42, 10.203, 24.062], [1.732, 1.421, 19.382], [8.412, 6.703, 18.89], [6.564, 1.453, 24.484], [5.571, 6.143, 15.873], [1.643, 3.204, 22.674], [1.643, 10.206, 22.673], [8.007, 4.954, 22.958], [5.515, 1.391, 20.596], [2.756, 1.455, 22.962], [9.83, 6.698, 20.354], [0.954, 6.716, 18.989], [8.006, 8.454, 22.958], [4.355, 10.137, 20.373], [3.037, 5.087, 20.643], [0.494, 2.989, 18.731], [4.171, 10.205, 22.478], [5.42, 6.703, 24.062], [6.892, 6.703, 22.671], [4.172, 6.706, 22.477], [8.259, 4.859, 20.728], [5.515, 3.491, 15.342], [1.314, 8.454, 24.485], [8.309, 8.446, 20.798], [3.044, 1.411, 20.91], [9.638, 3.159, 20.382], [5.582, 5.01, 20.486], [10.792, 4.844, 20.48], [1.314, 1.453, 24.486], [3.004, 8.476, 20.836], [6.564, 4.952, 24.484], [5.616, 8.438, 20.47], [2.873, 6.57, 15.549], [6.104, 0.721, 16.26], [10.784, 8.529, 20.543], [4.357, 9.051, 16.502], [1.315, 5.496, 15.338], [1.612, 8.887, 16.868], [7.739, 4.687, 16.859], [3.14, 9.714, 14.174], [4.759, 1.863, 15.202], [4.166, 6.729, 16.972], [3.132, 2.411, 14.262], [6.938, 4.958, 15.226], [5.309, 0.949, 13.711], [5.641, 10.24, 18.607], [7.269, 5.304, 11.779], [2.575, 10.088, 15.887], [4.808, 9.71, 12.938], [9.632, 2.779, 16.557], [3.531, 7.63, 18.618], [5.846, 3.171, 18.799], [8.421, 8.493, 14.777], [0.854, 4.951, 17.02], [2.978, 3.042, 18.984], [7.808, 3.65, 13.796], [7.795, 6.256, 14.367], [0.889, 3.616, 14.723]]}, "run_times": ["melt and quench of 2 cells with the learned potential PET-MAD, 64 runs (169 atoms): 2,236 to 5,344 s each on 4 vCPUs (AMD EPYC, Intel Xeon).", "r²SCAN relaxation, 127 runs (169 atoms): 127 to 1,087 s each on 16 vCPUs (AMD EPYC, Intel Xeon).", "HSE06 single point, 4 runs (169 atoms): 777 to 958 s each on 16 vCPUs (Intel Xeon)."]}